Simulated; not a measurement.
{"formula": "AuIn2", "space_group": "Fm-3m", "property": "electron–phonon coupling and superconductivity", "method": {"name": "Harmonic phonons and their coupling to the electrons by linear response in r²SCAN, without spin–orbit coupling, and then the isotropic Eliashberg equations, with an assumed μ* of 0.13, the conventional value (arXiv:cond-mat/9604124), which we take at the phonons' root mean square energy", "program": "dft", "known_error": "In our tests on 39 superconductors it gave 0.3 to 5.5 times the measured transition temperature, and typically 1.3 times, on 20 its λ was typically 1.5 times the value inferred from experiment, and a few metals that hardly superconduct, or don't, got transitions of up to 12 K."}, "notes": ["The mesh of phonons stands for a supercell 14 Å wide. The electrons' smearing of 0.4 eV, with which the phonons were calculated, can hide a weak charge-density wave. For the sums over the Fermi surface, the phonons and their coupling were interpolated onto a much denser mesh.", "Spin–orbit coupling is left out, which may matter with Au.", "A transition temperature of zero means that none was found down to 0.1 K.", "Our own script gets the gap at 0 K, which is Δ and not 2Δ, from the isotropic transition by Mitrović's fit, the coherence length from that gap, and the penetration depth from λ and the plasma energy, as means over directions for a crystal without defects."], "caution": "Some of these results are doubtful; see the notes after them.", "structure": {"cell": {"a": 6.571}, "sites": [["Au", "4a", 0, 0, 0], ["In", "8c", 0.25, 0.25, 0.25]], "relaxed_in": "r²SCAN", "starting_structure": "a measured one from the Crystallography Open Database"}, "values": {"electron_phonon_coupling_lambda": 0.41, "lambda_by_the_element_that_moves": {"Au": 0.16, "In": 0.25}, "three_lowest_branches_share_of_lambda_percent": 53, "most_strongly_coupled_share_of_the_zone_that_gives_half_of_lambda_percent": 37, "superconducting_temperature_K": 0.16, "superconducting_temperature_at_other_mu_star_K": {"0.10": 0.38, "0.16": 0}, "superconducting_temperature_anisotropic_K": 0.17, "superconducting_temperature_by_mcmillans_formula_K": 0.2, "superconducting_temperature_by_allen_and_dynes_formula_K": 0.21, "superconducting_gap_meV": 0.025, "london_penetration_depth_nm": 31, "coherence_length_nm": 7400, "sommerfeld_coefficient_with_phonon_enhancement_mJ_per_K2_per_mol_of_formula_units": 3.3, "states_of_both_spins_at_fermi_level_per_eV_per_atom": 0.33, "plasma_energy_eV": 7.5, "root_mean_square_fermi_speed_1e6_m_per_s": 1.25, "coupling_weighted_logarithmic_mean_phonon_energy_meV": 8.1, "coupling_weighted_root_mean_square_phonon_energy_meV": 11, "lambda_times_mean_square_phonon_energy_meV2": 46, "phonon_energy_below_which_half_of_lambda_lies_meV": 9.1, "highest_phonon_energy_meV": 18}, "measured": ["The measured resistivity is 8 μΩ cm, at 295 K (quoted by Longo, thesis, 1968).", "The measured superconducting critical temperature is 0.207 K (quoted by Kulić, arXiv:cond-mat/0508276, 2005).", "A measured resistivity includes scattering by defects, and in a magnet by spins.", "Measured: Sommerfeld coefficient 1.05 mJ/(K²·mol of atoms).", "Measured: superconducting temperature 0.208 K (nominal value, inductive).", "Measured: superconducting temperature 0.208 K."], "ground_state": {"method": "r²SCAN", "program": "dft", "energy_above_hull_meV_per_atom": 0, "magnetic_order": "none"}, "notes_on_the_results": {"notes": ["The anisotropic transition temperature is from equations that let the gap vary over the Fermi surface, and follow the density of states away from the Fermi level. At a quarter of that temperature, the middle 90% of the states at the Fermi level have gaps of 0.021 to 0.030 meV, a spread of 34% of their mean. With a transition under 1 K, that spread is unsure, and isn't among the values.", "With an eighth of the points on the mesh for the Fermi surface, λ comes out within 1%, and the transition within 0.1 K. The full mesh's density of states is within 3% of the converged one. The phonons' own mesh wasn't refined. The phonons were calculated directly at none of the wavevectors that would double the primitive cell, so an instability there could be missed."]}, "run_times": {"this_property": ["r²SCAN single point (3 atoms, 5×5×5 k-mesh): 6 s on 4 vCPUs (Intel Xeon).", "r²SCAN relaxation, 2 runs (3 atoms, 4 steps): 5 s (8×8×8 k-mesh) and 8 s (14×14×14 k-mesh) on 4 vCPUs (Intel Xeon).", "r²SCAN DFPT electron–phonon coupling with its ground state, Boltzmann resistivity and Eliashberg equations (3 atoms, 9×9×9 k-mesh, 3×3×3 q-mesh, 26×26×26 fine k- and q-mesh): 4.4 min on 16 vCPUs (AMD EPYC).", "Together these used 71 vCPU-minutes."]}}